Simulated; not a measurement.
{"formula": "Tl2Ca3Br8", "space_group": "C2/m", "property": "effective masses", "method": {"name": "r²SCAN+rVV10 without spin–orbit coupling or phonons, as the bare bands' conductivity masses, averaged over each edge's carriers at 300 K", "program": "The DFT code and BoltzTraP2 26.3.1", "known_error": "Without spin–orbit coupling, masses in compounds of Tl, Pb, Bi, Po or At can be far off, and in our tests on two lead chalcogenides were about four times the measured ones or more."}, "notes": ["A carrier's mass is the harmonic mean over directions.", "The distance to the next band is the least at one k-point, among the states within 0.1 eV of the edge.", "Spin–orbit coupling on its heavy atoms can change the masses markedly.", "Coordinates of k are in the reciprocal axes of the conventional cell.", "The remaining notes are on the crystal's structure and ground state.", "Without spin–orbit coupling, the gap in r²SCAN+rVV10 of a halide of Tl or Pb is typically about 10% too narrow.", "With spin–orbit coupling a gap in r²SCAN+rVV10 is usually too narrow, so it needn't be nearer the real one than the gap without."], "values": {"electron_mass_mₑ": 0.72, "electron_masses_by_direction_mₑ": {"at 24° from the normal to the ab plane": 0.55, "along b": 0.61, "at 3° from [10−1]": 1.4}, "electron_density_of_states_mass_mₑ": 0.68, "effective_density_of_conduction_states_at_300_K_per_cm3": 1.4e+19, "conduction_bottom_at": "zone-boundary point k = (1, 0, 0)", "distance_to_the_next_conduction_band_eV": 0.18, "hole_mass_mₑ": 2.2, "hole_masses_by_direction_mₑ": {"at 14° from [10−1]": 1.4, "at 28° from [101]": 2.4, "along b": 3.9}, "hole_density_of_states_mass_mₑ": 3.4, "effective_density_of_valence_states_at_300_K_per_cm3": 1.5e+20, "valence_top_at": "near k = (1, 0.31, 0)", "distance_to_the_next_valence_band_eV": 0.08}, "structure": {"cell": {"a": 15.843, "b": 8.475, "c": 7.357, "beta": 108.24}, "sites": [["Tl", "4i", 0.2665, 0, 0.8362], ["Ca", "2a", 0, 0, 0], ["Ca", "4h", 0, 0.2586, 0.5], ["Br", "4i", 0.1042, 0, 0.4037], ["Br", "4i", 0.3836, 0, 0.5469], ["Br", "8j", 0.1063, 0.2356, 0.897]], "relaxed_in": "r²SCAN+rVV10", "starting_structure": "a calculated one from the Alexandria database"}, "ground_state": {"method": "r²SCAN+rVV10", "program": "dft", "energy_above_hull_meV_per_atom": 40, "magnetic_order": "none"}, "run_times": {"this_property": ["r²SCAN+rVV10 single point with band energies, 5 runs (13 atoms, 24 k-points): from 13 s (bands at 37 k-points) to 34 s (bands at 320 k-points) on 16 vCPUs, summing to 2.1 min.", "r²SCAN+rVV10 single point with band energies, 2 runs (13 atoms, 24 k-points): 6 s (bands at 5 k-points) and 6 s (bands at 1 k-point) on 4 vCPUs (AMD EPYC).", "BoltzTraP2, band interpolation and Boltzmann transport (13 atoms, 7 bands, 533 irreducible k-points): 14 s on 4 vCPUs (Intel Xeon).", "Together these used 35 vCPU-minutes."]}}